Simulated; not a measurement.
{"formula": "BiScTe3", "space_group": "R3m", "property": "Seebeck coefficient against doping and temperature", "of": {"carriers": "electrons"}, "method": {"name": "Boltzmann equation at a constant relaxation time, on HSE06's bands with spin–orbit coupling, as our own script fitted them to its levels and r²SCAN's", "program": "The DFT code and BoltzTraP2 26.3.1", "known_error": "In our tests on five undoped semimetals at 300 K, it had the wrong sign in two, and missed the measured coefficients by 8 to 79 μV/K, while it gave another, Fe₂VAl, a false gap of about 1 eV. In later tests with the DFT code on ScAs and WSi₂, whose bands overlap by over 1 eV, it had the right signs, and missed their small coefficients by up to 7 μV/K. In our tests on 16 doped crystals with gaps under 1 eV in r²SCAN, it missed 66 measured coefficients by 20 μV/K in the median, and nine in ten by under 70. Our checks add no k-points between the lines that a note describes, so a value can occasionally be off by several times what they show, above all where many bands cross near an edge, as in a supercell."}, "notes": ["Each mass is that of one parabolic band with as many electrons and the same conductivity or Seebeck coefficient. Those are of the electrons alone, and count the undoped crystal's own among them.", "The values without an axis are for grains of all orientations side by side.", "While one sign of carrier conducts, the coefficient depends on how the relaxation time changes with energy, and not on its length. The second set of values has scattering in proportion to the density of states, which in doped crystals missed measurements by more, nearly always falling short, and sometimes had the wrong sign.", "Doping only moves the Fermi level in the static crystal's bands, which is crude at 10²¹ per cm³. Phonon drag and polarons are left out, and whether the crystal can be so doped or so heated isn't calculated.", "The remaining notes are on the crystal's structure and ground state.", "Without spin–orbit coupling, the gap in r²SCAN+rVV10 of a compound of Pb, Bi or Po can be far wider than the real one, as it is in PbTe and Bi₂Te₃.", "With spin–orbit coupling a gap in r²SCAN+rVV10 is usually too narrow, so it needn't be nearer the real one than the gap without."], "caution": "Some of these results are doubtful; see the notes after them.", "values": {"net_doping_per_cm3": [1e+18, 1e+19, 1e+20, 1e+21], "seebeck_coefficient_microvolt_per_K": {"300 K": [-48, -105, -60, null], "600 K": [-6, -81, -99, null], "900 K": [14, -26, -118, null]}, "seebeck_coefficient_with_scattering_by_density_of_states_microvolt_per_K": {"300 K": [4, null, -41, null], "600 K": [19, 1, -44, null], "900 K": [7, 1, -42, null]}, "seebeck_coefficient_by_axis_microvolt_per_K": {"a": {"300 K": [null, -108, -61, null], "600 K": [-26, -96, -99, null], "900 K": [-8, -46, -119, null]}, "c": {"300 K": [67, -64, null, null], "600 K": [139, null, -99, null], "900 K": [163, 141, -108, null]}}, "conductivity_over_relaxation_time_1e18_per_ohm_m_s": {"300 K": [0.67, 1.5, 6.6, null], "600 K": [1.6, 1.8, 6.7, null], "900 K": [3.0, 3.0, 6.7, null]}, "conductivity_over_relaxation_time_by_axis_1e18_per_ohm_m_s": {"a": {"300 K": [null, 2.1, 9.6, null], "600 K": [2.1, 2.5, 9.7, null], "900 K": [3.9, 4.1, 9.5, null]}, "c": {"300 K": [0.21, 0.29, null, null], "600 K": [0.6, 0.48, 0.79, null], "900 K": [1.1, 0.97, 1.0, null]}}, "undoped_seebeck_coefficient_microvolt_per_K": {"300 K": -5, "600 K": 4, "900 K": 18}, "undoped_seebeck_coefficient_with_scattering_by_density_of_states_microvolt_per_K": {"300 K": 24, "600 K": 20, "900 K": 8}, "undoped_seebeck_coefficient_by_axis_microvolt_per_K": {"a": {"300 K": null, "600 K": -16, "900 K": -3}, "c": {"300 K": 100, "600 K": 144, "900 K": 165}}, "undoped_conductivity_over_relaxation_time_1e18_per_ohm_m_s": {"300 K": 0.65, "600 K": 1.6, "900 K": 3.0}, "undoped_conductivity_over_relaxation_time_by_axis_1e18_per_ohm_m_s": {"a": {"300 K": null, "600 K": 2.1, "900 K": 3.9}, "c": {"300 K": 0.24, "600 K": 0.62, "900 K": 1.1}}, "undoped_carriers_of_each_sign_per_cm3": {"300 K": 1.5e+18, "600 K": 6.9e+18, "900 K": 1.8e+19}, "fermi_level_above_the_conduction_band_bottom_eV": {"300 K": [0.0, 0.05, 0.19, null], "600 K": [-0.02, 0.02, 0.18, null], "900 K": [-0.02, 0.0, 0.16, null]}, "conductivity_mass_in_electron_masses": {"300 K": [0.14, 0.19, 0.42, null], "600 K": [0.26, 0.28, 0.42, null], "900 K": [0.36, 0.36, 0.44, null]}, "seebeck_mass_in_electron_masses": {"300 K": [0.19, 0.21, 0.44, null], "600 K": [0.27, 0.28, 0.39, null], "900 K": [0.33, 0.34, 0.38, null]}, "highest_power_factor_over_relaxation_time_1e10_W_per_m_K2_s": {"300 K": 2.4, "600 K": 6.6, "900 K": 10}, "doping_at_that_power_factor_per_cm3": {"300 K": 1e+20, "600 K": 1e+20, "900 K": 2e+20}, "seebeck_coefficient_at_that_power_factor_microvolt_per_K": {"300 K": -59, "600 K": -99, "900 K": -104}, "with_a_coefficient_of_at_least_100_microvolt_per_K": {"highest_power_factor_over_relaxation_time_1e10_W_per_m_K2_s": {"300 K": 1.7, "600 K": 6.5}, "doping_at_that_power_factor_per_cm3": {"300 K": 1e+19, "600 K": 1e+20}, "seebeck_coefficient_at_that_power_factor_microvolt_per_K": {"300 K": -100, "600 K": -100}}, "gap_of_these_bands_eV": 0.02}, "structure": {"cell": {"a": 4.248, "c": 30.965}, "sites": [["Bi", "3a", 0, 0, 0], ["Sc", "3a", 0, 0, 0.2038], ["Te", "3a", 0, 0, 0.3895], ["Te", "3a", 0, 0, 0.5946], ["Te", "3a", 0, 0, 0.8221]], "relaxed_in": "r²SCAN+rVV10", "starting_structure": "a calculated one, made by putting other elements into a structure from the Materials Project or the Crystallography Open Database and relaxing it with the learned potential PET-OMat"}, "ground_state": {"method": "r²SCAN+rVV10", "program": "dft", "energy_above_hull_meV_per_atom": 23, "magnetic_order": "none"}, "notes_on_the_results": {"notes": ["The bands are r²SCAN's, corrected by a fit to HSE06's own levels at 39 k-points. Near the edges the fit misses a point that is left out of it by about 2 meV, on average.", "The bands have a gap of 0.02 eV, against a gap of 0.02 eV in r²SCAN with spin–orbit coupling. A narrow gap or an overlap can change much with the method, and these results with it.", "Within 0.3 eV of their bottom, the conduction bands have minima at a point near k = (0.02, 0.02, 1.5) (one valley, in one spin–orbit branch). Here k is in the reciprocal axes of the conventional cell. Valleys with a barrier of under 15 meV between them count as one. Where the coupling parts the spins, a valley that is named for a point may lie beside it. Where two bands cross, the interpolation can make the crossing look like a valley.", "The sums count the calculated bands' states within 1.2 eV of the band edges, with BoltzTraP2's limit on the Fermi function's argument (fd._FD_XMAX) set to 60. For the second set, our script finds the mean squared velocity at each energy in bins of 0.005 meV, on up to eight randomly shifted k-meshes.", "BoltzTraP2 interpolated the bands from 745 k-points that symmetry leaves distinct, and misses further points near the edges by about 3 meV. The crystal's lattice planes lie up to 10.3 Å apart, so each k-point near a band edge was put on a line of 16 across the zone, at right angles to those planes. As a check, the sums were repeated with lines of half as many, and with a Fourier series that is smoother from one line to the next, and on a coarser mesh of the interpolated bands, each time with other random shifts. That changes the given tables of Seebeck coefficients and conductivities by 5% or less, with a coefficient's size taken as at least 86 μV/K and at most 500. Any that it changes by over 5%, or doesn't give, is null, as is an axis's coefficient wherever its conductivity is. So is any mass or power factor that rests on one, or itself changes by over 10%, or whose best doping isn't settled.", "The undoped crystal's own electrons and holes change the coefficient by 10 μV/K or more up to 10¹⁹ per cm³ at 300 K, up to 10¹⁹ at 600 K and up to 10²⁰ at 900 K, and the second set's often at heavier doping and lower temperature too. Those values, of which some even have their sign reversed, hang on the gap, and on giving electrons and holes the same relaxation time.", "The undoped values hang on the gap, and the coefficient above all on the assumption that electrons and holes have the same relaxation time. At 300 K the two sets disagree even in its sign, so the bands alone don't settle it.", "A Seebeck coefficient is also null where the Fermi level would lie over 0.5 eV beyond the gap, which wasn't calculated.", "The highest power factor is sought among the dopings of 10¹⁷ to 10²¹ per cm³ that give the coefficient the carriers' own sign, and leave the Fermi level within 0.5 eV of the gap. At 300 and 600 K its coefficient is under 100 μV/K in size, so the carriers' own conduction of heat would leave a poor thermoelectric."]}, "run_times": {"this_property": ["r²SCAN single point, 2 runs (5 atoms): 5 s (64 k-points) and 17 s (338 k-points) on 4 vCPUs (Intel Xeon).", "r²SCAN single point with band energies, 4 runs (5 atoms, 64 k-points): from 5 s (bands at 19 k-points) to 8 s (bands at 49 k-points) on 4 vCPUs, summing to 26 s.", "r²SCAN+SOC single point with band energies, 8 runs (5 atoms, 64 k-points): from 8 s (bands at 46 k-points) to 58 s (bands at 135 k-points) on 16 vCPUs, summing to 4.4 min.", "r²SCAN+SOC single point with band energies (5 atoms, 64 k-points, bands at 8 k-points): 18 s on 4 vCPUs (AMD EPYC).", "Gaussian-process model of a hybrid's correction to the bands, 3 runs: 1 s each on 4 vCPUs (Intel Xeon), summing to 3 s.", "HSE06+SOC single point with band energies, 2 runs (5 atoms, 49 k-points, light settings): 1.8 min (bands at 13 k-points) and 1.9 min (bands at 18 k-points) on 16 vCPUs (AMD EPYC).", "BoltzTraP2, band interpolation and Boltzmann transport, 4 runs (5 atoms, 8 bands): from 28 s to 71 s (both of those: 745 irreducible k-points) on 4 vCPUs (AMD EPYC), summing to 3.2 min.", "BoltzTraP2, band interpolation and search for valleys (5 atoms, 8 bands, 212 irreducible k-points): 21 s on 4 vCPUs (AMD EPYC).", "Together these used 2.5 vCPU-hours."]}}